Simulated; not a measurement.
{"formula": "Al5C3N", "space_group": "P6_3/mmc", "property": "self-trapping of a carrier as a small polaron", "of": {"carrier": "hole"}, "method": {"name": "r²SCAN supercell at one k-point, searched from several distortions in PBEsol, with the carrier's self-interaction avoided by taking its energy from an orbital of the distorted, neutral cell and its forces from a run with a twentieth of it, and corrected for the cell's size", "program": "VASP 6.6.1, with our DFT code for the permittivities, and pydefect 0.10.1 for the correction", "known_error": "In 34 cases in oxides and halides, of which only three were free holes, it agreed with measurement on whether a carrier traps itself."}, "notes": ["The remaining notes are on the crystal's structure and ground state.", "A measured crystal that otherwise matches it is reported with a distortion to a lower symmetry, which the calculated one lacks.", "The gap in r²SCAN is typically 20 to 30% too narrow, by our tests."], "values": {"trapping_energy_eV": null}, "structure": {"cell": {"a": 3.328, "c": 20.806}, "sites": [["Al", "2c", "1/3", "2/3", 0.25], ["Al", "4e", 0, 0, 0.1541], ["Al", "4f", "1/3", "2/3", 0.0479], ["C", "2a", 0, 0, 0], ["C", "4f", "1/3", "2/3", 0.14], ["N", "2b", 0, 0, 0.25]], "relaxed_in": "r²SCAN", "starting_structure": "a measured one from the Crystallography Open Database"}, "ground_state": {"method": "r²SCAN", "program": "our DFT code", "energy_above_hull_meV_per_atom": 47, "magnetic_order": "none"}, "notes_on_the_results": {"notes": ["The supercell has 126 atoms, and its images lie 8.8 Å apart. In that cell, at one mean-value k-point, away from Γ, VASP relaxed three starting distortions with PBEsol, in which none gave a state that counts as trapped, and then the likeliest of them with r²SCAN. In r²SCAN, at that k-point, the undistorted cell's highest filled orbital is 83% on C, 11% on Al and 6% on N, counting only what lies within spheres about the atoms. The hole's level is the energy of the highest filled orbital of the distorted, neutral cell.", "Self-trapping energy: not settled, since the distortion binds the hole, but it spreads too far for this cell to show by how much.", "In the lowest structure in r²SCAN where the hole hasn't spread right through the cell, it gains 0.07 eV over a free one at the valence-band top. That is only for information, and lacks the correction for the cell's size, which would probably raise it.", "The remaining notes are on the crystal's structure and ground state.", "The crystal's relaxation began in space group P6_3mc with 18 atoms in the primitive cell, and ended within 0.03 Å of the higher symmetry of space group P6_3/mmc."]}, "run_times": {"this_property": ["Our DFT code, r²SCAN single point (18 atoms, 98 k-points): 6 s on 4 vCPUs (AMD EPYC).", "Our DFT code, r²SCAN DFPT Γ-point phonons, permittivity and Born charges with their ground state (18 atoms, 128 k-points, further k-points of its own for the field's response): 25 s on 16 vCPUs (AMD EPYC).", "pydefect, finite-size charge corrections, 4 runs: 3 to 5 s each on 4 vCPUs (Intel Xeon), summing to 14 s."]}}